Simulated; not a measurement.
{"formula": "CaTiIr2Ge", "space_group": "I-4m2", "property": "Bader charges", "method": {"name": "r²SCAN, with Bader's analysis of the density", "program": "our DFT code", "known_error": "In our tests on over 100 crystals, our DFT code's and VASP's mean charges of an element differed by 0.01 e in the median, and by about 0.3 e at most, in perchlorates, where our DFT code's match a calculation with all the electrons."}, "notes": ["A Bader charge is not an oxidation state: in a salt it's usually smaller, and in an alloy it also counts how the atoms share the space.", "Our own script averages the atoms' charges, and gives any maximum of the density on a bond between two like atoms of a non-metal or metalloid to those atoms.", "Electrons between the atoms, as in an electride, count as an atom's unless the density has a maximum there.", "The values leave out spin–orbit coupling."], "values": {"mean_charges_e": {"Ca": 1.42, "Ti": 1.46, "Ir": -1.51, "Ge": 0.15}, "mean_basin_volumes_Å3": {"Ca": 13.0, "Ti": 10.3, "Ir": 26.3, "Ge": 16.4}}, "structure": {"cell": {"a": 4.053, "c": 11.252}, "sites": [["Ca", "2a", 0, 0, 0], ["Ti", "2c", 0, 0.5, 0.25], ["Ir", "4e", 0, 0, 0.3851], ["Ge", "2d", 0, 0.5, 0.75]], "relaxed_in": "r²SCAN", "starting_structure": "a calculated one from the Open Quantum Materials Database"}, "ground_state": {"method": "r²SCAN", "program": "our DFT code", "energy_above_hull_meV_per_atom": 85, "magnetic_order": "none"}, "run_times": {"this_property": ["Our DFT code, r²SCAN single point with Bader charges (5 atoms, 864 k-points): 24 s on 4 vCPUs (AMD EPYC)."]}}